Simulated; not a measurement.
{"material": "amorphous SiO₂/largely crystalline HfO₂ with an oxide layer of 75% Dy and 25% Al", "family": "dipole layers between amorphous silica and largely crystalline hafnia", "design": {"dopant": "Dy", "codopant": "Al", "share": 25}, "added_cations_1e14_per_cm2": {"Al": 1.81, "Dy": 5.44}, "method": "Learned potentials made this structure. NEP89 quenched the two films, and PET-MAD relaxed them, and then, with every mass set to 25 u, melted the middle of the stack at 5000 K, held it at 3200 K for 4.5 ps, cooled it to 1400 K in 9 ps and then to 100 K, and relaxed it. r²SCAN in our DFT code at 500 eV (PAW, Γ point, dipole correction) then relaxed it for up to 12 steps, towards 0.12 eV/Å. Atoms tagged 0 stayed where the potentials put them, and those tagged 2 moved as one body. The undoped stacks' and crystalline oxides' values were calculated beforehand in our DFT code, with the same PAW files. A threshold shift is the vacuum step of a blank, which is the same stack with a layer of HfO₂, less this stack's. The learned potential is poor for open 4f shells, so it melted Y in place of Dy, and only the DFT relaxation tells the two apart. There Dy is trivalent, with its 4f electrons held in the core, so their levels are left out of the gap.", "check_against_measurements": "This method missed its check: for six elements, differences between mean shifts were 0.32 V off, where 0.25 was allowed and predicting no change gives 0.44. That supports a large change's direction, and not its size. The other quantities are unchecked. Measured with Al alone, in other stacks: +40 mV for each 10¹⁴/cm² (Suarez-Segovia et al., IEEE Electron Device Letters), and +0.12 V for 0.56 nm of its oxide (Zheng et al., IEEE Transactions on Electron Devices, 2022). Measured with Dy alone, in other stacks: about −0.25 V from a 1 nm cap, of which an unknown share reached the interface (Van Elshocht et al., Journal of Vacuum Science and Technology B 27, 209, 2009).", "limits": "There is no silicon channel, gate metal or fixed charge, and the layer was put at the interface by hand. The potentials have no explicit long-range electrostatics. PET-MAD's energies favour large dipoles more than r²SCAN's do, so it probably exaggerates differences between layers. The slab's free faces can set its gap. The melt's height is fixed by an assumed volume for each oxide, which the added thickness mostly repeats.", "note": "This is one small glass. Its step scatters from glass to glass by 0.6 to 1.2 V, depending on the layer, so only the mean of many is a prediction. A state's shares are as our DFT code divides it among the atoms, and another division would give other shares.", "caution": "Some of these results are doubtful; see the notes after them.", "zero_of_the_shifts": "The blank only adds HfO₂ to HfO₂, which should shift nothing, yet its vacuum step lies 0.26 ± 0.05 V from that of the stack with no layer, for an unknown cause. So the zero of these shifts is unsure by about that much, and those from the blank were mostly more negative than the measured ones.", "threshold_shift_of_all_cells_V": {"mean": -0.287, "standard_error": 0.082, "cells": 128, "mean_from_the_stack_with_no_layer": -0.023}, "r2SCAN": {"vacuum_step_hafnia_less_silica_eV": -0.324, "slab_gap_eV": 3.912, "highest_filled_state_shares": {"O": 0.93, "Si": 0.0, "Hf": 0.05, "Al": 0.0, "Dy": 0.01}, "lowest_empty_state_shares": {"O": 0.57, "Si": 0.03, "Hf": 0.33, "Al": 0.01, "Dy": 0.06}, "threshold_shift_V": -0.674, "largest_force_left_eV_per_angstrom": 0.479, "dopants": {"Al": {"effective_coordination_number": 3.5, "oxygen_bond_angstrom": 1.736, "share_of_its_oxygens_on_Si": 0.33, "share_of_its_oxygens_on_Hf": 0.17}, "Dy": {"effective_coordination_number": 5.43, "oxygen_bond_angstrom": 2.262, "share_of_its_oxygens_on_Si": 0.29, "share_of_its_oxygens_on_Hf": 0.54}}, "Si_O_Si_bridges": 43, "oxygens_on_one_Si": 10, "O_O_bonds": 0}, "structure_from_the_learned_potentials": {"cell_angstrom": [10.5, 10.5, 29.0], "elements": "O O Si Si Si Si O Si O O O Si O O O O O O O O Si Si Si Si O O O O O O O Si O O O O O O Si O Si O O O Si Si Si Si O O Si Si Si O O O Si O O O O O O Si Si Si O O O O O O Hf O O O Hf O Hf O O Hf Hf O Hf O O O O Hf O Hf Hf O O O O O O O O O O O O O O O O Hf O O Hf Hf O Hf O O O O Hf Hf Hf O Hf Hf Hf Hf O O O O O O Hf O O O O Hf Hf O O Hf O Al Dy Dy O O Al Dy O O Dy O O Dy O O O Dy O O", "tags": "01000011111001110101001001000010001001101101101111101111101100010011000011211122222122212221112211222121211111121222211212121221121122211211212111111111111111111111", "positions_angstrom": [[1.488, 1.186, 6.91], [3.685, 1.27, 10.136], [5.208, 3.607, 6.254], [2.001, 6.512, 8.475], [0.108, 1.765, 7.605], [2.524, 10.424, 6.684], [0.372, 3.808, 10.946], [8.125, 1.063, 11.899], [0.553, 10.257, 13.611], [3.026, 10.263, 12.495], [7.042, 2.238, 11.953], [10.142, 4.735, 7.905], [2.964, 9.984, 8.203], [9.428, 8.617, 10.328], [4.747, 9.518, 10.108], [8.294, 0.47, 13.384], [0.076, 7.246, 5.111], [9.605, 7.924, 13.036], [6.92, 10.474, 6.123], [5.858, 9.116, 12.638], [5.449, 0.636, 6.457], [6.545, 5.991, 6.396], [3.594, 6.107, 10.883], [3.738, 6.014, 6.119], [5.057, 3.62, 7.871], [6.581, 3.95, 10.037], [7.717, 6.801, 5.64], [5.443, 2.107, 5.778], [2.614, 6.814, 5.287], [1.752, 9.341, 5.753], [2.432, 6.854, 9.975], [5.653, 4.68, 8.934], [9.348, 0.839, 7.096], [1.266, 7.563, 7.479], [6.866, 8.092, 10.393], [9.539, 5.99, 7.084], [3.376, 6.123, 7.704], [4.537, 7.281, 11.448], [9.653, 4.841, 10.76], [9.103, 8.836, 6.226], [5.483, 8.53, 11.151], [0.308, 1.746, 9.204], [10.342, 3.314, 7.124], [9.551, 1.646, 11.472], [6.925, 3.813, 11.614], [9.23, 7.217, 6.04], [3.153, 1.244, 11.684], [6.095, 8.323, 14.108], [4.455, 5.197, 9.883], [9.174, 4.654, 9.217], [0.355, 2.21, 10.76], [4.172, 0.146, 9.082], [1.712, 9.362, 12.984], [8.417, 4.507, 11.746], [10.307, 6.278, 11.188], [1.188, 8.485, 11.678], [10.181, 7.876, 11.533], [7.96, 9.428, 8.32], [1.626, 1.691, 11.552], [7.667, 0.023, 10.749], [6.523, 4.466, 5.828], [3.907, 4.44, 5.692], [3.986, 0.092, 5.937], [7.967, 9.178, 9.908], [1.427, 7.761, 5.862], [8.323, 10.082, 6.894], [5.98, 4.436, 12.762], [2.14, 8.221, 14.044], [5.176, 6.732, 5.929], [1.083, 5.178, 8.515], [6.45, 5.825, 8.047], [5.37, 0.556, 8.076], [7.367, 1.662, 19.647], [5.76, 0.483, 20.256], [7.536, 4.245, 22.067], [2.206, 8.055, 20.087], [9.268, 9.543, 14.292], [0.645, 8.375, 18.141], [7.536, 8.026, 23.446], [0.541, 6.779, 21.864], [4.036, 4.251, 22.076], [5.786, 5.362, 22.35], [4.034, 8.029, 23.452], [9.339, 5.581, 20.236], [5.786, 0.118, 22.358], [0.536, 4.25, 22.076], [9.286, 1.48, 23.838], [2.274, 2.905, 20.055], [2.285, 1.485, 23.846], [4.036, 2.781, 23.47], [5.786, 1.482, 23.836], [0.484, 6.929, 19.639], [7.685, 6.53, 19.694], [0.584, 5.517, 18.194], [2.286, 9.177, 23.883], [2.286, 3.93, 23.889], [3.677, 0.581, 18.239], [3.109, 2.145, 15.23], [9.282, 3.925, 23.888], [0.539, 9.504, 22.066], [4.028, 1.532, 21.883], [9.291, 10.176, 16.228], [2.284, 6.735, 23.829], [4.062, 2.066, 12.703], [7.534, 1.527, 21.881], [7.391, 2.701, 17.71], [0.483, 4.321, 13.967], [5.74, 6.101, 20.134], [5.748, 2.96, 19.637], [7.827, 1.278, 16.333], [2.505, 9.98, 16.378], [4.024, 6.78, 21.866], [9.536, 9.734, 18.314], [0.538, 8.027, 23.451], [5.788, 9.173, 23.878], [2.286, 0.123, 22.364], [7.536, 9.5, 22.06], [2.256, 0.311, 20.284], [7.73, 0.259, 18.161], [4.034, 9.504, 22.066], [2.374, 9.496, 18.635], [0.536, 2.78, 23.47], [4.105, 1.767, 19.787], [9.287, 6.73, 23.818], [0.556, 1.733, 19.794], [9.286, 5.361, 22.35], [2.286, 5.367, 22.355], [3.866, 6.848, 19.68], [8.923, 8.026, 19.27], [5.789, 3.927, 23.889], [3.653, 2.973, 17.835], [7.55, 5.435, 18.067], [5.784, 6.733, 23.816], [0.538, 1.532, 21.883], [7.536, 2.778, 23.466], [2.238, 5.587, 20.207], [9.466, 0.226, 20.152], [9.285, 9.17, 23.876], [3.872, 8.175, 18.141], [2.244, 4.304, 18.568], [9.287, 0.117, 22.359], [9.228, 2.698, 15.806], [7.534, 6.774, 21.862], [2.377, 1.487, 16.917], [2.803, 5.779, 14.994], [9.479, 3.894, 14.57], [5.638, 4.188, 17.642], [9.317, 4.024, 17.842], [8.222, 5.012, 14.685], [3.834, 5.536, 18.147], [6.567, 5.192, 14.31], [1.388, 6.143, 13.417], [7.512, 8.701, 14.719], [2.969, 5.308, 12.138], [3.303, 7.781, 15.901], [6.188, 1.21, 15.377], [5.477, 4.379, 15.449], [3.808, 4.011, 14.061], [4.881, 8.941, 15.009], [0.96, 2.885, 17.769], [0.751, 0.444, 18.2], [4.418, 0.548, 14.45], [5.874, 6.755, 14.07], [9.284, 2.736, 19.589]]}, "structure_after_r2SCAN": {"cell_angstrom": [10.5, 10.5, 29.0], "elements": "O O Si Si Si Si O Si O O O Si O O O O O O O O Si Si Si Si O O O O O O O Si O O O O O O Si O Si O O O Si Si Si Si O O Si Si Si O O O Si O O O O O O Si Si Si O O O O O O Hf O O O Hf O Hf O O Hf Hf O Hf O O O O Hf O Hf Hf O O O O O O O O O O O O O O O O Hf O O Hf Hf O Hf O O O O Hf Hf Hf O Hf Hf Hf Hf O O O O O O Hf O O O O Hf Hf O O Hf O Al Dy Dy O O Al Dy O O Dy O O Dy O O O Dy O O", "tags": "01000011111001110101001001000010001001101101101111101111101100010011000011211122222122212221112211222121211111121222211212121221121122211211212111111111111111111111", "positions_angstrom": [[1.488, 1.186, 6.91], [3.652, 1.306, 10.057], [5.208, 3.607, 6.254], [2.001, 6.512, 8.475], [0.108, 1.765, 7.605], [2.524, 10.424, 6.684], [0.423, 3.892, 10.879], [8.021, 1.214, 11.765], [0.48, 10.282, 13.44], [2.994, 10.369, 12.412], [6.975, 2.41, 11.999], [10.142, 4.735, 7.905], [2.964, 9.984, 8.203], [9.452, 8.957, 10.458], [4.736, 9.521, 10.088], [8.129, 0.392, 13.12], [0.076, 7.246, 5.111], [9.665, 7.918, 13.016], [6.92, 10.474, 6.123], [5.762, 9.221, 12.601], [5.449, 0.636, 6.457], [6.545, 5.991, 6.396], [3.625, 6.142, 10.832], [3.738, 6.014, 6.119], [5.057, 3.62, 7.871], [6.662, 4.074, 10.043], [7.717, 6.801, 5.64], [5.443, 2.107, 5.778], [2.614, 6.814, 5.287], [1.752, 9.341, 5.753], [2.469, 6.904, 9.946], [5.653, 4.68, 8.934], [9.348, 0.839, 7.096], [1.266, 7.563, 7.479], [6.953, 8.233, 10.469], [9.539, 5.99, 7.084], [3.376, 6.123, 7.704], [4.66, 7.252, 11.354], [9.694, 4.911, 10.738], [9.103, 8.836, 6.226], [5.504, 8.582, 11.136], [0.271, 1.758, 9.199], [10.342, 3.314, 7.124], [9.457, 1.84, 11.43], [6.931, 3.971, 11.625], [9.23, 7.217, 6.04], [3.119, 1.342, 11.597], [6.005, 8.601, 14.117], [4.427, 5.142, 9.867], [9.161, 4.644, 9.22], [0.317, 2.289, 10.731], [4.172, 0.146, 9.082], [1.723, 9.435, 12.928], [8.513, 4.528, 11.864], [10.199, 6.429, 10.96], [1.246, 8.451, 11.672], [10.185, 7.974, 11.505], [7.96, 9.428, 8.32], [1.57, 1.723, 11.498], [7.55, 0.312, 10.502], [6.523, 4.466, 5.828], [3.907, 4.44, 5.692], [3.986, 0.092, 5.937], [7.975, 9.361, 9.917], [1.427, 7.761, 5.862], [8.323, 10.082, 6.894], [6.044, 4.788, 12.681], [2.279, 8.393, 14.026], [5.176, 6.732, 5.929], [1.083, 5.178, 8.515], [6.45, 5.825, 8.047], [5.37, 0.556, 8.076], [7.122, 2.224, 19.15], [5.465, 1.057, 19.748], [7.239, 4.862, 21.552], [1.925, 8.653, 19.547], [9.18, 9.653, 14.151], [0.356, 9.014, 17.653], [7.24, 8.643, 22.931], [0.244, 7.397, 21.35], [3.739, 4.868, 21.562], [5.49, 5.979, 21.835], [3.738, 8.646, 22.937], [9.061, 6.207, 19.747], [5.49, 0.735, 21.844], [0.24, 4.867, 21.561], [8.989, 2.098, 23.324], [1.923, 3.531, 19.491], [1.988, 2.102, 23.331], [3.739, 3.398, 22.955], [5.49, 2.1, 23.321], [0.184, 7.544, 19.117], [7.423, 7.124, 19.199], [0.267, 6.168, 17.648], [1.99, 9.795, 23.368], [1.989, 4.547, 23.374], [3.442, 1.196, 17.73], [2.79, 2.583, 14.806], [8.986, 4.543, 23.373], [0.242, 10.121, 21.551], [3.732, 2.149, 21.368], [8.989, 10.648, 15.862], [1.988, 7.352, 23.315], [4.046, 2.204, 12.539], [7.238, 2.145, 21.366], [7.128, 3.25, 17.207], [0.23, 4.691, 13.63], [5.446, 6.58, 19.584], [5.487, 3.518, 19.227], [7.486, 1.772, 15.862], [2.234, 10.656, 15.949], [3.727, 7.397, 21.351], [9.258, 10.342, 17.89], [0.241, 8.645, 22.936], [5.492, 9.79, 23.363], [1.99, 0.74, 21.849], [7.24, 10.117, 21.545], [2.006, 0.915, 19.758], [7.424, 0.802, 17.716], [3.738, 10.122, 21.551], [2.135, 10.092, 18.062], [0.239, 3.398, 22.956], [3.802, 2.349, 19.296], [8.991, 7.348, 23.303], [0.217, 2.401, 19.304], [8.989, 5.978, 21.835], [1.989, 5.985, 21.84], [3.575, 7.461, 19.214], [8.669, 8.62, 18.818], [5.492, 4.544, 23.374], [3.378, 3.606, 17.401], [7.307, 6.036, 17.573], [5.488, 7.35, 23.302], [0.241, 2.15, 21.369], [7.239, 3.396, 22.952], [1.964, 6.18, 19.663], [9.12, 0.897, 19.684], [8.988, 9.788, 23.361], [3.701, 8.793, 17.707], [1.924, 4.944, 17.992], [8.991, 0.734, 21.844], [8.814, 3.045, 15.047], [7.238, 7.391, 21.347], [2.045, 2.142, 16.504], [2.707, 5.794, 14.866], [9.119, 4.349, 13.921], [5.416, 4.784, 17.446], [8.99, 4.615, 17.082], [8.104, 5.529, 14.652], [3.539, 6.221, 17.558], [6.438, 5.604, 14.283], [1.378, 6.343, 13.332], [7.518, 8.622, 14.568], [2.961, 5.409, 12.088], [3.601, 7.638, 15.67], [5.848, 1.643, 14.943], [5.381, 4.677, 15.287], [3.854, 4.162, 13.817], [4.952, 9.345, 15.08], [0.629, 3.578, 17.152], [0.438, 1.098, 17.734], [4.0, 0.726, 14.466], [5.436, 7.067, 14.242], [9.011, 3.394, 18.987]]}, "notes_on_the_results": {"known_limit": "Where our DFT code holds a lanthanide's 4f shell in the core, it uses pslibrary's PAW files with an added f projector. That projector was set by agreement with VASP, so a repeat in VASP isn't wholly independent. "}, "run_times": ["melt and quench of 2 cells with the learned potential PET-MAD, 64 runs (164 atoms): 2,226 to 5,604 s each on 4 vCPUs (AMD EPYC, Intel Xeon).", "r²SCAN relaxation in our DFT code, 128 runs (164 atoms): 126 to 999 s each on 16 vCPUs (AMD EPYC, Intel Xeon).", "HSE06 single point in our DFT code, 4 runs (164 atoms): 630 to 1,630 s each on 16 vCPUs (AMD EPYC, Intel Xeon)."]}